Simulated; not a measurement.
{"formula": "K2Mn3V2O8(OH)2", "space_group": "C2/m", "property": "magnetic ordering temperature, exchange couplings and magnons", "method": {"name": "r²SCAN+U (U = 1.7 eV on Mn and 1 eV on V) fit to collinear orders' energies, with a classical Monte Carlo", "program": "The DFT code and UppASD 6.0.2", "known_error": "On oxides and fluorides with a U it was mostly too low, and came within a quarter of the measured ordering temperature for 7 of 9 in our first test but only 1 of 11 in a second, where it gave 0.1 to 2 times the measured one, and it was far too high for a ferromagnetic iodide."}, "notes": ["The couplings are from the energies of collinear orders, with the relaxed crystal held. 16 runs were made, in cells of up to 38 atoms. The k-meshes have 24 to 48 points.", "The Curie–Weiss temperature is much rougher than an ordering temperature, and can have the wrong sign where couplings compete.", "A coupling's neighbours are the number of such pairs that an atom of its first site has, on average.", "With the same couplings, quantum spins S would have mean-field and Curie–Weiss temperatures (S + 1)/S times as large as these classical ones.", "With a U the couplings and magnons may still be too strong. Classical spins order too low, which can hide that in the temperature.", "An element's sites are numbered as they come in the structure.", "The remaining notes are on the crystal's structure and ground state.", "In our tests on oxides of divalent Mn or Ni, the gap in r²SCAN with a U was mostly too narrow, by up to 1.8 eV.", "r²SCAN+U can choose the wrong magnetic order, or give one to a crystal that really has none."], "caution": "Some of these results are doubtful; see the notes after them.", "structure": {"cell": {"a": 15.178, "b": 6.135, "c": 5.374, "beta": 105.13}, "sites": [["K", "4i", 0.2362, 0, 0.2937], ["Mn", "2a", 0, 0, 0], ["Mn", "4h", 0, 0.2655, 0.5], ["V", "4i", 0.379, 0, 0.9076], ["O", "4i", 0.0728, 0, 0.7168], ["O", "4i", 0.2641, 0, 0.8178], ["O", "4i", 0.4147, 0, 0.2436], ["O", "8j", 0.0845, 0.2677, 0.2211], ["H", "4i", 0.1392, 0, 0.7531]], "relaxed_in": "r²SCAN+U (U = 1.7 eV on Mn and 1 eV on V)", "starting_structure": "a measured one from the Crystallography Open Database"}, "values": {"neel_temperature_K": 40, "mean_field_temperature_K": 171, "curie_weiss_temperature_K": -163, "model_keeps_the_order": true, "magnon_bandwidth_meV": 16, "fastest_magnon_speed_km_per_s": 4.5, "mean_spins_with_what_they_induce_μB": {"Mn1": 5.0, "Mn2": 5.0}, "chief_couplings": [{"pair": "Mn2–Mn2", "distance_Å": 2.88, "neighbours": 1, "spins": "opposed", "J_meV": -36.1}, {"pair": "Mn2–Mn2", "distance_Å": 3.26, "neighbours": 1, "spins": "parallel", "J_meV": 1.6}, {"pair": "Mn2–Mn2", "distance_Å": 5.37, "neighbours": 2, "spins": "parallel", "J_meV": -0.23}, {"pair": "Mn2–Mn2", "distance_Å": 6.1, "neighbours": 2, "spins": "opposed", "J_meV": 0.33}, {"pair": "Mn1–Mn2", "distance_Å": 3.14, "neighbours": 4, "spins": "opposed", "J_meV": -6.9}, {"pair": "Mn1–Mn2", "distance_Å": 5.25, "neighbours": 4, "spins": "parallel", "J_meV": -0.35}]}, "measured": ["Measured: Néel temperature 50 K."], "ground_state": {"method": "r²SCAN+U", "program": "dft", "energy_above_hull_meV_per_atom": 0, "magnetic_order": "antiferromagnetic"}, "notes_on_the_results": {"notes": ["They are fitted to E = −Σ J e·e over pairs of unit vectors, so a positive J favours parallel spins. There are 8 couplings, out to 7.5 Å, which take in those of longer bonds. Of the couplings, 2 are too small to tell from none, and taken as none. The fit has no separate term for 3 bonds within that reach. The fit misses the energies by 0.13 meV per spin, where those energies span 42 meV per spin.", "All of one atom's couplings add up to: Mn1 +26.1, Mn2 +49.7 meV. In such a sum each counts as positive where it favours this order. In the model, parallel spins lie 42 meV per spin above this order, with the structure held.", "In the model this order is stable against every small turn, so no spiral, canting or other order lies lower.", "In one direction its order has next to no stiffness, since its layers or chains are hardly coupled or since couplings cancel, and a lone layer or chain of such spins never quite orders. So the Monte Carlo's figure is only an estimate: the temperature at which the order spreads across the finite sample that was simulated, or across one of its layers. Whether and where the real crystal orders would depend on its anisotropy and on quantum fluctuations, which are left out.", "The magnons are from linear spin-wave theory without anisotropy. The long waves' speed in the slowest direction couldn't be settled."]}, "run_times": {"this_property": ["r²SCAN+U single point, 14 runs (38 atoms, spin-polarised): from 10 s (3×3×3 k-mesh) to 26 s (24 k-points) on 16 vCPUs (AMD EPYC), summing to 4.1 min.", "r²SCAN+U single point, 2 runs (19 atoms, 48 k-points, spin-polarised): 19 s each on 4 vCPUs (AMD EPYC).", "UppASD, classical Heisenberg Monte Carlo temperature scan with the model's ground state and spin waves (6 spins and 28 couplings per cell, supercells of some thousands of spins): 35 s on 16 vCPUs (AMD EPYC).", "Together these used 78 vCPU-minutes."]}}